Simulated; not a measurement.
{"formula": "CaMgNiGe2", "space_group": "I-4m2", "property": "orbital make-up of the electronic states", "method": {"name": "r²SCAN, with Löwdin's projections of the states", "program": "our DFT code", "known_error": "In our tests on 61 crystals, our DFT code and VASP agreed within 0.05 eV on a centre and 1 point on a share nine times in ten, but another choice of orbitals often changes a share by 10 to 60% of itself, and typically moves a centre by 0.1 eV, or by 0.3 for an early metal's d and 0.7 for a metal's p."}, "notes": ["Our DFT code projects the states on free atoms' orbitals, made orthogonal by Löwdin's method, and our own script averages over energy, so counts and shares are approximate.", "A shell's centre is the mean energy of the middle 80% of its filled states, over all its element's atoms, and its marks are the means around their 10% and 90% points. Its count includes its share of the bonds, so a formally empty shell has one too.", "Energies are from the Fermi level, and states are counted down to −12 eV, or −17 for Ge 4s and Ge 4p. A shell may have gaps between its marks, so its centre is a mean and needn't be a level. Weight in a distant band can pull a mark far out, and the centre too.", "Densities of states are of both spins, and are converged to about 5%, except beside narrow peaks and in dips. Those at the Fermi level are averaged over about 0.1 eV, so beside a steep edge they take in its tail.", "The rest of the states lies in shells that aren't named, such as most elements' outer s, or in no orbital, as between the atoms. Most metals' empty p shells aren't projected on, so their neighbours' counts and shares take in part of that weight.", "The empty d shell of Ca is projected on for the shares, and not for the counts.", "The d shell of Ca is wide enough to take in part of the neighbours' states, so its weight at the Fermi level can be too high."], "structure": {"cell": {"a": 4.107, "c": 10.959}, "sites": [["Ca", "2a", 0, 0, 0], ["Mg", "2c", 0, 0.5, 0.25], ["Ni", "2d", 0, 0.5, 0.75], ["Ge", "4e", 0, 0, 0.3872]], "relaxed_in": "r²SCAN", "starting_structure": "a calculated one from the Alexandria database"}, "values": {"filled_shells": {"Ni 3d": {"electrons_per_atom": 9.0, "centre_eV": -1.44, "lower_mark_eV": -2.6, "upper_mark_eV": -0.5}, "Ge 4s": {"electrons_per_atom": 1.6, "centre_eV": -8.73, "lower_mark_eV": -10.3, "upper_mark_eV": -4.5}, "Ge 4p": {"electrons_per_atom": 3.7, "centre_eV": -2.63, "lower_mark_eV": -5.4, "upper_mark_eV": -0.6}}, "states_at_the_fermi_level_per_eV_per_atom": 0.38, "mean_states_per_eV_per_atom_in_ranges_from_the_fermi_level": {"−1.5 to 0 eV": 0.99, "−0.3 to 0 eV": 0.6, "0 to 0.3 eV": 0.29, "0 to 1.5 eV": 0.24}, "shares_at_the_fermi_level_percent": {"Ni 3d": 39, "Ge 4p": 39, "Ca 3d": 13, "Ge 4s": 2, "the rest": 7}, "states_at_the_fermi_level_per_eV_per_atom_of_its_element": {"Ca 3d": 0.24, "Ni 3d": 0.74, "Ge 4s": 0.023, "Ge 4p": 0.37}}, "ground_state": {"method": "r²SCAN", "program": "our DFT code", "energy_above_hull_meV_per_atom": 92, "magnetic_order": "none"}, "notes_on_the_results": {"notes": ["Within 1.5 eV of the Fermi level the density of states, per eV and atom and averaged over about 0.1 eV, is highest (1.55) at −1.05 eV. It stays above half of that from −2.38 to −0.38 eV, which reaches beyond those 1.5 eV. Within 1.5 eV of the Fermi level it is lowest (0.20) at +1.15 eV."]}, "run_times": {"this_property": ["Our DFT code, r²SCAN single point with density of states, 2 runs (5 atoms, 9×9×9 k-mesh, 17×17×17 k-mesh for the density of states): 44 to 45 s each on 4 vCPUs (AMD EPYC).", "Of these, the runs added for the analysis of the shells (methods run: r²SCAN) used 2.9 vCPU-minutes.", "Of these, the runs added for the analysis of the Fermi level (methods run: r²SCAN) used 3.0 vCPU-minutes.", "A calculation may also rest on runs that weren't added for it."]}}